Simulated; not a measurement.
{"formula": "Cd3P2", "space_group": "P4_2/nmc", "property": "relaxed structure and ground state", "method": {"name": "PBE+D3", "program": "dft", "in_general": "The crystal is relaxed with density functional theory in a plane-wave PAW code, using PBE+D3, with spin. That is PBE, a GGA functional, with the D3(BJ) correction for dispersion forces. DFT starts from a learned potential's guess (PET-MAD or PET-OMat) where that lies near the starting structure, and from the starting structure too where the guess goes far. A few collinear magnetic orders are tried wherever a moment survives, and the relaxation keeps the starting symmetry unless such an order lowers it. All this is at 0 K, for perfectly ordered crystals, without zero-point energy, spin–orbit coupling or a Hubbard U.", "caveats": ["This is the tetragonal Cd₃P₂, of the Zn₃P₂ type. It has also been described as cubic."]}, "values": {"volume_Å3_per_atom": 23.38, "density_g_per_cm3": 5.67, "formation_energy_eV_per_atom": -0.024, "band_gap_eV": 0.0, "magnetic_order": "none"}, "structure": {"origin_choice": 2, "cell": {"a": 8.739, "c": 12.243}, "sites": [["Cd", "8g", 0.25, 0.0383, 0.1312], ["Cd", "8g", 0.25, 0.5084, 0.4002], ["Cd", "8g", 0.25, 0.5325, 0.8499], ["P", "4c", 0.75, 0.25, 0.0102], ["P", "4d", 0.25, 0.25, 0.4901], ["P", "8f", 0.0083, 0.9917, 0.25]], "relaxed_in": "PBE+D3", "starting_structure": "a calculated one from the Materials Project", "before_relaxation": {"space_group": "P4_2/nmc", "origin_choice": 2, "cell": {"a": 8.803, "c": 12.35}, "sites": [["Cd", "8g", 0.25, 0.0389, 0.1323], ["Cd", "8g", 0.25, 0.5069, 0.4002], ["Cd", "8g", 0.25, 0.5353, 0.8505], ["P", "4c", 0.75, 0.25, 0.0078], ["P", "4d", 0.25, 0.25, 0.4909], ["P", "8f", 0.0075, 0.9925, 0.25]]}}, "notes_on_the_results": {"notes": ["Relaxed Cd₃P₂: space group P4_2/nmc, 40 atoms in the primitive cell, 23.38 Å³ per atom, 5.67 g/cm³", "Neighbours: Cd1 has 4 P (1 at 2.53, 2 at 2.60 and 1 at 3.06 Å) [CdP₄ tetrahedron, uneven bonds, angles 101 to 120°]. Cd2 has 4 P (1 at 2.50, 1 at 2.51 and 2 at 2.80 Å) [CdP₄ tetrahedron, uneven bonds, angles 98 to 121°]. Cd3 has 4 P (1 at 2.56, 2 at 2.59 and 1 at 3.01 Å) [CdP₄ tetrahedron, uneven bonds, angles 99 to 121°]. P1 has 6 Cd (2 at 2.50, 2 at 2.56 and 2 at 3.06 Å). P2 has 6 Cd (2 at 2.51, 2 at 2.53 and 2 at 3.01 Å). P3 has 6 Cd (2 at 2.59, 2 at 2.60 and 2 at 2.80 Å). The shortest Cd–Cd distance is 3.31 Å.", "Formation energy: −0.024 eV per atom, from hcp Cd (space group P6_3/mmc) and black P (space group Cmce; measured enthalpies usually start from red P or else from white P, which lies higher).", "Magnetism: no moments. No lower state came from starting with parallel spins.", "Band gap (PBE+D3): none, or under 0.05 eV, as the valence and conduction bands touch or nearly do. They are at most 0.03 eV apart, and the search goes no further. The density of states at the Fermi level, averaged over about 0.1 eV, is under 0.02 per eV per atom."]}, "run_times": {"this_calculation": ["The learned potential PET-MAD, first guess at the structure, which DFT may not use (40 atoms): 13 s on 4 vCPUs (AMD EPYC).", "PBE+D3 single point, 2 runs (40 atoms): 16 s (36 k-points, light settings) and 33 s (18 k-points, spin-polarised) on 4 vCPUs (AMD EPYC).", "PBE+D3 single point, 3 runs (40 atoms): from 12 s (36 k-points, spin-polarised, light settings) to 17 s (96 k-points) on 16 vCPUs (AMD EPYC), summing to 43 s.", "PBE+D3 relaxation (40 atoms, 36 k-points, 5 steps): 14 s on 16 vCPUs (AMD EPYC).", "PBE+D3 single point with band energies, 2 runs (40 atoms, 64 k-points): 17 s (bands at 4 k-points) and 34 s (bands at 45 k-points) on 16 vCPUs (AMD EPYC).", "s-dftd3, D3 dispersion energies at several volumes (40 atoms): 1 s on 4 vCPUs (Intel Xeon).", "Together these used 33 vCPU-minutes."]}}